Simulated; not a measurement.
{"formula": "La3BeAlS7", "space_group": "P6_3", "property": "elastic stiffness", "method": {"name": "r²SCAN, from the stresses under strains of about 1% with the atoms relaxed, at 0 K", "program": "dft", "known_error": "In our tests of r²SCAN on semiconductors and insulators without moments, the bulk modulus was typically 6% from the measured one (167 crystals), and the shear modulus 4%, mostly too high (57)."}, "notes": ["The constants are the independent ones, in Voigt's notation, with x along a and y in the plane of a and b.", "The first three moduli are a polycrystal's, as Hill's means of Reuss's and Voigt's bounds, and they give the sound speeds and the Debye temperature. The hydrostatic bulk modulus is a single crystal's, in the limit of zero pressure. The minimum conductivity is Cahill's estimate of what vibrations alone would carry in the same solid fully disordered, at high temperature, and isn't the crystal's.", "An elastically stable crystal can still have unstable vibrations.", "The remaining notes are on the crystal's structure and ground state.", "The gap in r²SCAN is typically 20 to 30% too narrow, by our tests."], "structure": {"cell": {"a": 10.198, "c": 5.989}, "sites": [["La", "6c", 0.1411, 0.3916, 0], ["Be", "2b", "1/3", "2/3", 0.4126], ["Al", "2a", 0, 0, 0.2956], ["S", "2b", "1/3", "2/3", 0.7633], ["S", "6c", 0.0785, 0.2153, 0.5527], ["S", "6c", 0.1125, 0.5925, 0.2845]], "relaxed_in": "r²SCAN", "starting_structure": "a calculated one from the Materials Project"}, "values": {"bulk_modulus_GPa": 58.1, "shear_modulus_GPa": 32.8, "young_modulus_GPa": 82.9, "poisson_ratio": 0.26, "elastically_stable": true, "elastic_constants_GPa": {"C11": 108, "C12": 35.9, "C13": 38.8, "C33": 83.4, "C44": 34.0}, "density_g_per_cm3": 4.17, "hydrostatic_bulk_modulus_GPa": 57.8, "bulk_modulus_bounds_GPa": [57.8, 58.4], "shear_modulus_bounds_GPa": [32.5, 33.1], "universal_anisotropy_index": 0.11, "bulk_over_shear_modulus": 1.77, "young_moduli_along_x_y_z_GPa": [86.2, 86.2, 62.4], "linear_compressibilities_along_x_y_z_per_TPa": [4.97, 4.97, 7.37], "longitudinal_sound_speed_km_per_s": 4.94, "transverse_sound_speed_km_per_s": 2.81, "mean_sound_speed_km_per_s": 3.12, "debye_temperature_K": 329, "minimum_lattice_thermal_conductivity_W_per_m_K": 0.74}, "ground_state": {"method": "r²SCAN", "program": "dft", "energy_above_hull_meV_per_atom": 66, "magnetic_order": "none"}, "notes_on_the_results": {"notes": ["The remaining notes are on the crystal's structure and ground state.", "The crystal lies 66 meV per atom above another structure of this formula, one from the Materials Project in space group P6_3 too but with its atoms arranged differently."]}, "run_times": {"this_property": ["r²SCAN relaxation in a fixed cell for the elastic constants, 4 runs (24 atoms, 45 k-points): from 74 s (3 steps) to 3.7 min (5 steps) on 4 vCPUs (Intel Xeon), summing to 10 min.", "r²SCAN relaxation in a fixed cell for the elastic constants (24 atoms, 45 k-points, 5 steps): 98 s on 16 vCPUs (AMD EPYC).", "Together these used 68 vCPU-minutes."]}}